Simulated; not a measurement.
{"step": "AlH(acac)* → Al(acac)* + H*", "abbreviations": {"acac": "acetylacetonate, C5H7O2"}, "face": "η₂-CuAl(001)", "about": "Part of a network of reactions for the thermal atomic layer deposition of CuAl on itself. The slab was cut from the crystal at rev-vdW-DF2's lattice (a = 12.064, b = 4.085, c = 6.914 Å), and is 11.3 Å thick, with its lowest 70% of atoms held and Al and Cu outermost. That cell is monoclinic, with β = 124.9°. In rev-vdW-DF2 it had the lowest surface energy of 43 endings of 6 low-index faces that aren't polar, each in its smallest cell, at chemical potentials midway between those of the film's equilibria with its two neighbouring solids. In rev-vdW-DF2's tests of this slab with Cl, CO and an adatom, a finer k-mesh than the energies' moved an energy of adsorption by up to 0.02 eV (1.6%), a wider cell (where the site was the same) by 0.01 eV (1.1%), and more held layers by 0.05 eV (3.6%), where the percentages are of those energies' mean size. The film is taken to be this form of the crystal, though it may grow in another, or be amorphous.", "method": "Plane-wave PAW DFT in our DFT code. rev-vdW-DF2 made the structures and vibrations, from starts that learned potentials proposed, and r²SCAN+rVV10, optB88-vdW and RPBE are single points on those structures. optB88-vdW is close kin to rev-vdW-DF2, so their agreement shows little, and RPBE has no dispersion, so it binds large fragments too weakly. A star marks what is adsorbed. Each fragment is alone in its cell on a clean face, where a film that grows is crowded and rough. Energies are electronic, with no zero-point energy unless they say so. The slab is Al60Cu55, with its lowest 80 atoms held, in a cell of 1.23 nm² by 30 Å, with a dipole correction. Its k-mesh is 2×2 shifted for structures and 3×3 shifted for energies, which are extrapolated from a Gaussian smearing of 0.2 eV. Each energy had a search for lower electronic states. rev-vdW-DF2's also tested for a magnet, and the other methods have spin only where it found one. Wavenumbers are with the slab held still, so by the reduced mass the stretch of a bond to one of its atoms is too low, by up to about half where that atom is much the lighter. Reactants and products are each at their lowest found, and apart, from runs that aren't among those timed here. Atoms count as bonded within 1.22 times the sum of their covalent radii plus 0.1 Å, and hollows of different stacking aren't told apart.", "search": "The learned potential PET-MAD began 18 scans and 40 guesses with the bonds half made, and refined the lowest, which it also tried at 24 other places. Another learned potential climbed from 32 copies of the lowest tops. DFT tried 3 of the lowest paths, and a lower one may exist. Moves between sites and conformers are taken to be faster than the step. One calculator jumped between all these structures, which is the likely cause of any warning on its trajectory's energy.", "known_errors": ["Against 15 barriers of small molecules on Ru, Rh, Ir and NiAl, derived from measurements (three are those of functionals that match molecular beams, one of them RPBE), the mean absolute error was 0.41 eV (46% of the mean size) in rev-vdW-DF2, 0.50 (55%) in r²SCAN+rVV10, 0.35 (39%) in optB88-vdW and 0.16 (18%) in RPBE. On average rev-vdW-DF2 put the 7 from the gas 0.56 eV (77%) too low, the 5 splittings on the surface 0.29 eV (31%) too low and the 3 recombinations 0.28 eV (22%) too high. In rev-vdW-DF2, 29 differences between them of over 0.2 eV (0.87 on average) were 58% off, and 86% had the right sign. So rev-vdW-DF2 missed our pass mark (0.2 eV and 25%, with differences under 50% off and 85% right in sign). RPBE met it. Trends between faces are barely tested. No measured case had a halogen, a precursor or a large ligand, or was on Mo or a silicide.", "In all 26 whole reactions that were checked against tabulated enthalpies (of metal halides, carbonyls and RuO₄), all four methods put the way from the gaseous precursor to the film too far uphill, by a mean 1.6 to 1.9 eV a molecule (47% to 57% of the mean size). Their spread doesn't show this error, and how it's shared among the steps is unknown.", "A random 162 steps were searched again on PET-MAD alone, about three times as hard and from another seed. In rev-vdW-DF2 its top was over 0.1 eV lower (about 14% of a typical barrier) in 24, and that much higher in 11. Only 10 of the lower ones were converged saddles that lead to the products, and those were at most 0.5 eV lower.", "As a test of the program alone, VASP made r²SCAN+rVV10 single points on the same structures for 1099 steps of smaller fragments without spin. Its barriers differed from our DFT code's by a mean 0.004 eV (0.6% of their mean size), and by at most 0.03."], "outcome": "The top is a saddle that was converged on DFT's forces, with a negative curvature along its mode. DFT relaxations from its two sides gave the structures before and after it. Those could stop at 0.05 eV/Å, so either may be a shelf and no true minimum.", "top_above_the_reactants_eV": {"rev-vdW-DF2": 1.12, "r²SCAN+rVV10": 1.17, "optB88-vdW": 1.22, "RPBE": 1.2, "range": "0.10 eV, 8% of their mean size (0.10 eV without RPBE)"}, "reaction_energy_eV": {"rev-vdW-DF2": 0.57, "r²SCAN+rVV10": 0.76, "optB88-vdW": 0.55, "RPBE": 0.61, "range": "0.21 eV, 34% of their mean size (0.21 eV without RPBE)", "signs": "agree"}, "rates": {"about": "By transition-state theory, at kT/h over the highest in free energy of the top and the two sides, with no tunnelling, diffusion or count of equivalent paths. Where two fragments meet, a constant is per site, and is to be multiplied by both coverages. The adsorbate's atoms vibrate harmonically on a rigid slab, with imaginary modes and those under 50 cm⁻¹ raised to that, which understates the entropy of what is loosely bound.", "°C": [200, 300, 400], "forward": {"rev-vdW-DF2_zero_point_change_to_the_top_eV": -0.07, "rev-vdW-DF2_prefactor_over_the_top_at_300_°C_per_s": "1.0e+13", "log10_rate_constant_per_s": {"rev-vdW-DF2": [1.7, 3.7, 5.2], "r²SCAN+rVV10": [1.2, 3.3, 4.8], "optB88-vdW": [0.7, 2.9, 4.5], "RPBE": [0.9, 3.1, 4.6], "range": [1.0, 0.8, 0.7], "range_without_RPBE": [1.0, 0.8, 0.7]}}, "backward": {"rev-vdW-DF2_zero_point_change_to_the_top_eV": -0.04, "rev-vdW-DF2_prefactor_over_the_top_at_300_°C_per_s": "6.5e+12", "log10_rate_constant_per_s": {"rev-vdW-DF2": [7.2, 8.2, 9.0], "r²SCAN+rVV10": [8.8, 9.5, 10.0], "optB88-vdW": [6.1, 7.3, 8.2], "RPBE": [6.9, 8.0, 8.7], "range": [2.7, 2.2, 1.8], "range_without_RPBE": [2.7, 2.2, 1.8]}}}, "in_rev-vdW-DF2": {"apart": {"AlH(acac)*": "Al to 2 Al and 1 Cu; C to 1 Al; O to 1 Al (×2)", "Al(acac)*": "Al to 1 Al and 1 Cu; O to 1 Al (×2); C to 1 Al", "H*": "H to 1 Al"}, "along_the_path": {"before": {"eV_against_the_top_on_the_structures_mesh": -0.99, "parting_Al1–H16_Å": 1.59, "bonded": "Al to 1 Al and 1 Cu; C to 1 Al; O to 1 Al (×2)"}, "top": {"eV_against_the_top_on_the_structures_mesh": 0.0, "parting_Al1–H16_Å": 2.57, "bonded": "Al to 3 Al and 2 Cu; C to 1 Al; O to 1 Al (×2); H to 1 Cu"}, "after": {"eV_against_the_top_on_the_structures_mesh": -0.05, "parting_Al1–H16_Å": 3.15, "bonded": "Al to 3 Al and 2 Cu; C to 1 Al; O to 1 Al (×2); H to 1 Al and 1 Cu"}}, "at_the_top": {"bonds_to_the_slab_Å": {"Al1–Cu(s)": [2.54, 2.74], "Al1–Al(s)": [2.68, 2.72, 2.91], "C6–Al(s)": [2.19], "O7–Al(s)": [1.86], "O15–Al(s)": [1.9], "H16–Cu(s)": [1.57]}, "own_bonds_Å": {"C2–C6": 1.52, "Al1–O7": 1.88, "C6–O7": 1.49, "C6–C8": 1.48, "C8–C10": 1.35, "C10–C11": 1.49, "Al1–O15": 1.86, "C10–O15": 1.42}, "bader_charge_e": -1.54, "bader_charges_e": {"Al1": 1.35, "C2": 0.03, "C6": -0.1, "O7": -1.44, "C8": -0.04, "C10": 0.38, "C11": 0.04, "O15": -1.47}, "work_function_eV": {"clean": 4.09, "with_it": 3.73}, "d_band_centre_of_the_bonded_atoms_when_clean_eV": -3.68, "largest_move_of_a_slab_atom_Å": 0.52, "wavenumbers_cm-1": "458i 84 98 132 146 159 182 194 231 242 257 279 335 360 363 403 410 484 505 552 560 684 744 814 849 922 990 1009 1017 1048 1136 1172 1275 1347 1362 1408 1415 1429 1437 1554 1632 2903 2911 2959 2960 2991 3032 3064", "structure_Å": "Al1 0.00 0.00 1.53; C2 3.13 -2.32 2.92; H3 2.96 -1.67 3.80; H4 3.41 -3.33 3.27; H5 3.98 -1.91 2.35; C6 1.89 -2.40 2.04; O7 1.59 -1.00 1.60; C8 0.72 -2.94 2.77; H9 0.95 -3.76 3.46; C10 -0.57 -2.58 2.69; C11 -1.69 -3.14 3.49; H12 -2.14 -2.36 4.14; H13 -2.50 -3.50 2.83; H14 -1.35 -3.97 4.12; O15 -1.00 -1.54 1.83; H16 1.81 1.83 1.44; Cu(s) -0.12 -0.01 -1.21; Al(s) -1.58 1.71 0.20; Al(s) 2.14 -0.47 -0.09; Cu(s) 0.99 1.86 0.10; Al(s) -1.38 -2.10 0.05; Al(s) 2.15 -3.75 0.34"}}, "run_times": ["a search for a fragment's poses with the learned potential PET-MAD (131 atoms): 1,230 s on 16 vCPUs (Intel Xeon).", "a search for a step's saddles with the learned potential PET-MAD (131 atoms): 1,903 s on 16 vCPUs (Intel Xeon).", "rev-vdW-DF2 search for a saddle and its ends in our DFT code, with the learned potential PET-MAD choosing the steps (131 atoms): 2,521 s on 16 vCPUs (Intel Xeon).", "rev-vdW-DF2 relaxation of a slab in our DFT code (115 atoms): 109 s on 16 vCPUs (Intel Xeon).", "rev-vdW-DF2 single point on a slab in our DFT code, with a search for lower electronic states, 3 runs (115 to 131 atoms): 36 to 704 s each on 16 vCPUs (AMD EPYC).", "r²SCAN+rVV10 single point on a slab in our DFT code, with a search for lower electronic states, 2 runs (115 to 131 atoms): 228 to 731 s each on 16 vCPUs (AMD EPYC, Intel Xeon).", "optB88-vdW single point on a slab in our DFT code, with a search for lower electronic states, 2 runs (115 to 131 atoms): 120 to 135 s each on 16 vCPUs (Intel Xeon).", "RPBE single point on a slab in our DFT code, with a search for lower electronic states, 2 runs (115 to 131 atoms): 85 to 154 s each on 16 vCPUs (AMD EPYC, Intel Xeon).", "searches for saddles and their ends with a learned potential, and not DFT (131 atoms): 25 s on one shared H100.", "rev-vdW-DF2 force constants of an adsorbate by finite differences in our DFT code, 3 runs (131 atoms): 732 to 1,574 s each on 16 vCPUs (AMD EPYC, Intel Xeon)."]}